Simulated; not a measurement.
{"formula": "Ba2Cm(BO3)2Cl", "space_group": "P2_1/m", "property": "relaxed structure and formation energy", "method": {"name": "r²SCAN", "program": "dft", "known_error": "On compounds of Pa to Cm in our tests, with or without rVV10, it missed over 50 measured formation enthalpies by 0.07 to 0.08 eV per atom and 147 volumes by 2.2% on average."}, "notes": ["DFT took every step of the relaxation. No distortion of lower symmetry was looked for, except any that an order of spins or orbitals brings, so the crystal may be unstable against one.", "The values with spin–orbit coupling rest on a further run, with no atom moved and the spins started along c. All the others leave it out. With Pa to Cm we haven't tested the coupling's effect on the formation energy against measurement, and it can differ much between functionals and between programs.", "The hull is built from a list of measured and predicted phases of these elements, in the same method. Most of those were relaxed by a learned potential and then loosely by DFT, which in a few left the potential's cell as it was.", "In our tests the cohesive energies of Th to Cm missed by up to 1 eV per atom.", "The density takes Cm's mass number as 247.", "A label such as Ba1 counts that element's sites, in the structure's order.", "Our list of phases has no other structure of this formula, so none was compared.", "Nearly all the compounds of Cm from which the hull is built are copies of like elements' compounds, so a missing competing phase is likelier than usual.", "Curium has no stable isotope, so this crystal is radioactive.", "The gap in r²SCAN is typically 20 to 30% too narrow, by our tests.", "With spin–orbit coupling a gap in r²SCAN is usually too narrow, so it needn't be nearer the real one than the gap without.", "r²SCAN can choose the wrong magnetic order, or give one to a crystal that really has none."], "structure": {"cell": {"a": 6.533, "b": 5.361, "c": 11.484, "beta": 95.65}, "sites": [["Ba", "2e", 0.0958, 0.25, 0.2118], ["Ba", "2e", 0.3396, 0.25, 0.5718], ["Cm", "2e", 0.3455, 0.25, 0.9093], ["B", "2e", 0.6263, 0.25, 0.2814], ["B", "2e", 0.7898, 0.25, 0.9215], ["O", "2e", 0.4741, 0.25, 0.3556], ["O", "2e", 0.9876, 0.25, 0.8968], ["O", "4f", 0.2868, 0.5304, 0.7538], ["O", "4f", 0.3199, 0.5305, 0.0694], ["Cl", "2e", 0.8484, 0.25, 0.5829]], "relaxed_in": "r²SCAN", "before_relaxation": {"source": "a guess, made by putting other elements into another crystal's structure, with its cell estimated from like compounds, by learned potentials and a fit to DFT's volumes", "space_group": "P2_1/m", "cell": {"a": 6.473, "b": 5.339, "c": 11.407, "beta": 96.03}, "sites": [["Ba", "2e", 0.092, 0.25, 0.2073], ["Ba", "2e", 0.3411, 0.25, 0.5742], ["Cm", "2e", 0.3478, 0.25, 0.9124], ["B", "2e", 0.6243, 0.25, 0.2768], ["B", "2e", 0.7901, 0.25, 0.9255], ["O", "2e", 0.4739, 0.25, 0.3533], ["O", "2e", 0.9928, 0.25, 0.9063], ["O", "4f", 0.2894, 0.5285, 0.7592], ["O", "4f", 0.3232, 0.5306, 0.0676], ["Cl", "2e", 0.8509, 0.25, 0.5877]]}}, "values": {"formation_energy_eV_per_atom": -3.11, "energy_above_hull_meV_per_atom": 0, "cohesive_energy_eV_per_atom": 6.33, "band_gap_eV": 3.72, "gap_is_direct": true, "least_direct_gap_eV": 3.72, "density_g_per_cm3": 5.6, "volume_Å3_per_atom": 16.68, "magnetic_order": "antiferromagnetic", "kind_of_order_is_decided_in_this_method": true, "net_moment_μB_per_formula_unit": 0.0, "formation_energy_with_spin_orbit_eV_per_atom": -3.103, "band_gap_with_spin_orbit_eV": 3.28, "dimensions_of_bonding": 3, "is_polar": false, "nearest_neighbours_Å": {"B–O": 1.35, "Cm–O": 2.33, "Ba–O": 2.62, "Ba–Cl": 3.22}, "neighbours": {"Ba1": "7 O (2 at 2.75, 3 at 2.83 and 2 at 2.98 Å) and 2 Cl at 3.56 Å [1 more O at 3.62 Å]", "Ba2": "5 O (2 at 2.62, 1 at 2.71 and 2 at 3.03 Å) and 4 Cl (1 at 3.22, 1 at 3.31 and 2 at 3.38 Å)", "Cm": "7 O at 2.33 to 2.47 Å", "B1 and B2": "3 O at 1.35 to 1.39 Å", "O1": "1 B at 1.37 Å and 4 Ba (1 at 2.71, 1 at 2.83 and 2 at 3.03 Å)", "O2": "1 B at 1.35 Å, 1 Cm at 2.33 Å and 2 Ba at 2.98 Å", "O3": "1 B at 1.38 Å, 1 Cm at 2.34 Å and 2 Ba at 2.62 and 2.83 Å", "O4": "1 B at 1.39 Å, 2 Cm at 2.39 and 2.47 Å and 1 Ba at 2.75 Å", "Cl": "6 Ba at 3.22 to 3.56 Å"}, "shortest_distances_of_other_pairs_Å": {"Ba–B": 3.16, "Cm–Cm": 3.84, "Ba–Ba": 3.87, "Ba–Cm": 3.87}, "lowest_mixture_of_other_formulas": [{"formula": "Ba2(BO3)Cl", "space_group": "P-3m1", "share_of_atoms": 0.583, "formation_energy_eV_per_atom": -3.046, "structure_is_by_analogy": true}, {"formula": "CmBO3", "space_group": "C2/c", "share_of_atoms": 0.417, "formation_energy_eV_per_atom": -3.188, "structure_is_by_analogy": true}], "energy_above_that_mixture_meV_per_atom": -5}, "notes_on_the_results": {"notes": ["Through its 7 O and 2 Cl, Ba1 shares a face with 1 Ba, edges with 6 Ba, 3 Cm and 3 B, and corners with 2 Ba, 2 Cm and 1 B. Through its 5 O and 4 Cl, Ba2 shares faces with 3 Ba, edges with 8 Ba, 1 Cm and 2 B, and corners with 4 Ba and 1 B. Through its 7 O, Cm shares edges with 4 Ba, 2 Cm and 1 B, and corners with 2 Ba and 5 B. Through its 3 O, B1 shares edges with 3 Ba, and corners with 2 Ba and 2 Cm. Through its 3 O, B2 shares edges with 2 Ba and 1 Cm, and corners with 3 Cm.", "The formation energy is relative to bcc Ba, antiferromagnetic distorted double hcp Cm, α-rhombohedral B, O₂ molecules and Cl₂ molecules.", "The relaxed crystal is itself among the listed phases, one built by analogy with a form of Ba₂GdB₂O₆Cl.", "The band gap is direct, at Γ."]}, "run_times": {"relaxation_and_ground_state": ["r²SCAN single point, 6 runs (24 atoms, spin-polarised): from 53 s (24 k-points, light settings) to 2.0 min (24 k-points) on 4 vCPUs (Intel Xeon), summing to 7.5 min.", "r²SCAN single point, 10 runs (spin-polarised): from 12 s (48 atoms, 8 k-points, light settings) to 95 s (24 atoms, 108 k-points) on 16 vCPUs, summing to 5.0 min.", "r²SCAN relaxation (24 atoms, 24 k-points, spin-polarised, 15 steps): 3.1 min on 16 vCPUs (Intel Xeon).", "r²SCAN single point with band energies, 3 runs (24 atoms, spin-polarised): from 34 s (18 k-points, bands at 13 k-points) to 2.1 min (108 k-points, bands at 5 k-points) on 16 vCPUs, summing to 3.8 min.", "r²SCAN+SOC single point with band energies, 2 runs (24 atoms, 18 k-points): 3.9 min (bands at 13 k-points) and 13 min (with a search for the band edges over many further k-points) on 16 vCPUs.", "Together these used 8.3 vCPU-hours."]}}